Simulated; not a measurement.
{"formula": "Na5HgF8", "space_group": "I-4", "property": "Bader charges", "method": {"name": "r²SCAN, with Bader's analysis of the density", "program": "our DFT code", "known_error": "In our tests on over 100 crystals, our DFT code's and VASP's mean charges of an element differed by 0.01 e in the median, and by about 0.3 e at most, in perchlorates, where our DFT code's match a calculation with all the electrons."}, "notes": ["Sites are numbered by element in the order of the structure's list, and are given only where an element's atoms differ by 0.05 e or more.", "A Bader charge is not an oxidation state: in a salt it's usually smaller, and in an alloy it also counts how the atoms share the space.", "Our own script averages the atoms' charges, and gives any maximum of the density on a bond between two like atoms of a non-metal or metalloid to those atoms.", "The values leave out spin–orbit coupling.", "The remaining notes are on the crystal's structure and ground state.", "r²SCAN can choose the wrong magnetic order, or give one to a crystal that really has none."], "values": {"mean_charges_e": {"Na": 0.9, "Hg": 1.55, "F": -0.76}, "charges_of_unlike_sites_e": {"F1": -0.67, "F2": -0.84}, "mean_basin_volumes_Å3": {"Na": 7.8, "Hg": 14.9, "F": 14.2}}, "structure": {"cell": {"a": 6.896, "c": 7.048}, "sites": [["Na", "2a", 0, 0, 0], ["Na", "8g", 0.1225, 0.2686, 0.6234], ["Hg", "2c", 0, 0.5, 0.25], ["F", "8g", 0.045, 0.199, 0.3023], ["F", "8g", 0.0808, 0.3161, 0.9417]], "relaxed_in": "r²SCAN", "starting_structure": "a calculated one from the Alexandria database"}, "ground_state": {"method": "r²SCAN", "program": "our DFT code", "energy_above_hull_meV_per_atom": 46, "magnetic_order": "antiferromagnetic"}, "notes_on_the_results": {"notes": ["The remaining notes are on the crystal's structure and ground state.", "At its size, the gap in r²SCAN is typically 20 to 40% too narrow, by our tests, and can be under half the real one."]}, "run_times": {"this_property": ["Our DFT code, r²SCAN single point with Bader charges (28 atoms, 128 k-points, spin-polarised): 97 s on 16 vCPUs (Intel Xeon)."]}}